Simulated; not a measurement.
{"property": "XPS core-level shifts at a defect", "host": "α-Al₂O₃", "formula": "Al2O3", "space_group": "R-3c", "defect": "Cl on a site of O next to a vacancy of O", "symbol": "Cl_O–v_O(+1)", "charge": 1, "series": ["Core-level shifts of Cl in α-Al₂O₃", "Core-level shifts of the host's atoms around a guest on a site of O next to a vacancy of O in α-Al₂O₃"], "method": "Every value is calculated by DFT, and not measured, in the plane-wave PAW program VASP 6.6.1. The cell has 190 sites, on a lattice from r²SCAN in our DFT code, with one mean-value k-point, a cutoff of 410 eV and the PAW files Al_GW, Cl_GW and O. The start is the lowest state of this charge in an earlier search of many sites, shapes and spins, in r²SCAN and HSE06. Its relaxation is in the meta-GGA r²SCAN, as a closed shell. That state's bonds, charges and core levels are used to choose at most three atoms, within 5.5 Å of the defect. On that structure, r²SCAN, the screened hybrid HSE06 and the GGA PBEsol give each one's binding energy as the difference of two total energies (ΔSCF), without and with a whole core hole. Its electron leaves the cell, the valence electrons relax, and the atoms and the other core electrons are held. The hole has no spin, and there is no spin–orbit coupling. Such an energy holds a constant of the PAW file, so only its shift is given, from a reference in the same supercell. Our own code aligns each cell with the perfect one by its far atoms' core levels, and takes out the potential of a charged defect's images, as Kumagai and Oba's point charges (Phys. Rev. B 89, 195205) in the crystal's calculated static permittivity. Bader charges are from critic2, with the smooth valence density summed in the whole density's basins, so they can differ from all-electron ones. The warm-ups start from neutral atoms' density, which in a charged cell draws a harmless warning from VASP's mixer (BRMIX).", "definitions": "A positive shift is to a higher binding energy. It's that between two peaks of one sample, with one Fermi level, in the limit of few defects. A defect that moves the Fermi level also moves all the peaks together, which isn't counted. A charged defect's own potential is counted, with no screening by free carriers or by a nearby defect of the other sign. The initial-state part is from the Kohn–Sham core level in the ground state, and the screening part is the rest, which is negative where the electrons screen the hole better than at the reference. The final state is the one that an SCF with a closed shell reached, and there are no satellites, widths or intensities. Few atoms lie beside a dilute defect, so a shift doesn't show that its peak could be seen. A small v is a vacancy.", "lab_check": "This method missed its lab check, whose mark was a mean miss of 25%. On 36 shifts of a host's atom with one or two known bonds changed, r²SCAN's mean miss was 0.63 eV, or 56% of the measured shifts' mean size (59% in HSE06 and 52% in PBEsol). Of the 34 that were measured at 0.3 eV or more, it gave 33 the right sign and 1 almost no shift, but it gave the smaller shift of Si–H in silicon the wrong sign. All are lines of O, C, Si, Ge or As, so no metal's line was checked, and none was measured at a lone defect in a bulk crystal. They are of the same bond at a surface, at an interface or in a film, where its strain, screening and charge differ. Our shift was too large in 13 of the 14 where our defect was charged (mostly O–H), and too small in 15 of the 22 where it was neutral. On 6 shifts between two forms of a guest, mostly in heavily doped or implanted samples, r²SCAN's mean miss was 2.55 eV (89%), with every sign right. Most of that miss is from two shifts in SiO₂ between forms of opposite charge, which it made about 2.5 times too large.", "known_error": "In our tests in r²SCAN, a cell about twice as large moved 35 shifts at 16 charged defects by a mean 0.02 eV (1.5% of their mean size) and at most 0.08, and 12 shifts at 6 neutral ones by a mean 0.04 eV (6%) and at most 0.15, at a deep defect in silicon. A cutoff of 600 eV with harder PAW files for the light elements moved 20 shifts by a mean 0.01 eV (0.7%). Like atoms' core levels in the perfect cells differ by up to 0.04 eV, and mostly by under 0.01, so a shift of under 0.1 eV means little. Searching 61 defects again, with three times the random moves, found a lower state at 7 of their 183 stable charges (4%).", "notes": ["A list of an atom's neighbours stops at twelve or fourteen, and may skip mere contacts, so more atoms can lie within its range of lengths.", "In our tests on a few gas molecules, the frozen core of this PAW file for Al put two Al 2p shifts a mean 0.15 eV (12%) off all-electron ΔSCF's in PySCF."], "lines": [{"line": "Cl 2p", "atom": "Cl1", "which": "the defect's own Cl", "neighbours_in_r²SCAN": "4 Al at 2.15 to 2.29 Å and 9 O at 2.64 to 2.78 Å", "Bader_charge_in_r²SCAN_e": -0.93, "against": "the line of Cl_O(+1) in the same crystal", "shift_eV": {"r²SCAN": -0.23, "HSE06": -0.23, "PBEsol": -0.23}, "agreement_between_methods": "The three methods agree on the sign. They span 0.00 eV, or 0% of their mean size.", "parts_in_r²SCAN_eV": {"initial_state": -0.08, "screening": -0.15}, "alignment_and_images_included_in_r²SCAN_eV": -0.04, "reference_sites_in_r²SCAN": [{"neighbours": "4 Al at 2.13 to 2.26 Å and 8 O at 2.66 to 2.76 Å", "Bader_charge_e": -0.91}]}, {"line": "Al 2p", "atom": "Al2", "which": "the Al whose bonds the defect changes most, or one of several such, which is on or near a site of its own, 1.4 Å from the nearest part of the defect", "neighbours_in_r²SCAN": "3 O at 1.79 to 2.10 Å and 1 Cl at 2.19 Å", "Bader_charge_in_r²SCAN_e": 1.18, "against": "the line of Al in the perfect crystal", "shift_eV": {"r²SCAN": -0.17, "HSE06": -0.1, "PBEsol": -0.07}, "agreement_between_methods": "The three methods don't settle the sign, as at least one is within 0.1 eV of zero. They span 0.10 eV, or 88% of their mean size.", "parts_in_r²SCAN_eV": {"initial_state": 0.45, "screening": -0.62}, "alignment_and_images_included_in_r²SCAN_eV": 0.38, "reference_sites_in_r²SCAN": [{"neighbours": "6 O at 1.86 to 1.97 Å", "Bader_charge_e": 2.51}]}, {"line": "O 1s", "atom": "O16", "which": "the O whose bonds the defect changes most, or one of several such, which is on or near a site of its own, 2.7 Å from the nearest part of the defect", "neighbours_in_r²SCAN": "3 Al at 1.80 to 1.90 Å", "Bader_charge_in_r²SCAN_e": -1.64, "against": "the line of O in the perfect crystal", "shift_eV": {"r²SCAN": -0.35, "HSE06": -0.35, "PBEsol": -0.33}, "agreement_between_methods": "The three methods agree on the sign. They span 0.02 eV, or 6% of their mean size.", "parts_in_r²SCAN_eV": {"initial_state": -0.28, "screening": -0.07}, "alignment_and_images_included_in_r²SCAN_eV": 0.36, "reference_sites_in_r²SCAN": [{"neighbours": "4 Al at 1.86 to 1.97 Å", "Bader_charge_e": -1.67}]}], "structure_in_r²SCAN": {"shape": "One Cl lies on a 4-fold site of O, with 4 Al at 2.15 to 2.29 Å and 8 O at 2.64 to 2.77 Å. A 4-fold site of O is empty, 2.67 Å from the Cl. Of the host's other atoms, these have drawn together: Al–Al from 3.22 to 2.70 Å.", "largest_force_eV_per_Å": 0.01, "triplet_above_the_closed_shell_at_this_structure_and_k_point_eV": 3.83, "nearest_and_most_shifted_atoms": {"columns": "atom, x, y and z (Å from the defect's middle), Bader charge (e), and initial-state shift (eV; Al 2p, Cl 2p and O 1s) from its own site in the perfect crystal, or for one of the defect's own atoms from its reference", "rows": ["Cl1 1.115 0.731 0.023 -0.93 -0.08", "Al2 -0.931 0.449 0.742 +1.18 +0.45", "Al3 -2.796 -0.642 -0.885 +2.39 +0.30", "Al4 -0.390 -2.049 -1.382 +2.47 +0.52", "Al5 -0.375 -2.080 1.348 +2.46 +0.44", "Al6 2.103 -0.864 -1.019 +2.49 +0.57", "Al7 1.977 2.242 1.464 +2.50 +0.47", "Al8 2.070 2.204 -1.447 +2.50 +0.67", "O9 -1.123 -3.229 -0.023 -1.70 +0.64", "O10 1.056 -2.047 -0.056 -1.69 +0.65", "O11 0.253 -0.552 2.161 -1.69 +0.44", "O12 -2.036 -1.883 -2.179 -1.70 +0.53", "O13 1.274 3.389 -0.002 -1.67 +0.41", "O14 3.424 2.129 -0.041 -1.66 +0.44", "O15 0.546 -0.680 -2.213 -1.67 +0.59", "O16 0.355 2.067 2.252 -1.64 -0.28", "O17 -1.946 0.776 2.185 -1.68 +0.70", "O18 2.790 -1.951 -2.254 -1.67 +0.64"]}, "references": {"Cl_O(+1)": "One Cl lies on a 4-fold site of O, with 4 Al at 2.13 to 2.26 Å and 8 O at 2.66 to 2.76 Å."}, "primitive_cell_Å": ["-4.7596 0.0000 0.0000", "2.3798 -4.1219 0.0000", "-2.3798 1.3740 4.3321"], "supercell_matrix": [[-2, -3, -1], [0, 2, -1], [3, 0, -1]], "nearest_image_Å": 12.7}, "run_times": ["r²SCAN relaxation in VASP, with core levels and a triplet's single point, 2 runs (189 to 190 atoms): 736 to 741 s each on 16 vCPUs (AMD EPYC).", "r²SCAN relaxation of the perfect cell in VASP, with core levels and Bader charges (190 atoms): 284 s on 16 vCPUs (AMD EPYC).", "r²SCAN single point in VASP, and its Bader charges in critic2, 3 runs (189 to 190 atoms): 226 to 329 s each on 16 vCPUs (AMD EPYC, Intel Xeon).", "r²SCAN single points without a core hole and with each, in VASP, from a semilocal warm-up, 4 runs (189 to 190 atoms): 305 to 593 s each on 16 vCPUs (AMD EPYC, Intel Xeon).", "HSE06 single point without a core hole, in VASP, from a semilocal warm-up, 3 runs (189 to 190 atoms): 737 to 1,070 s each on 16 vCPUs (AMD EPYC, Intel Xeon).", "HSE06 single point with a core hole, in VASP, from a semilocal warm-up, 6 runs (189 to 190 atoms): 929 to 1,455 s each on 16 vCPUs (AMD EPYC, Intel Xeon).", "PBEsol single points without a core hole and with each, in VASP, from a semilocal warm-up, 4 runs (189 to 190 atoms): 177 to 281 s each on 16 vCPUs (AMD EPYC, Intel Xeon).", "PBEsol single point without a core hole, in VASP, from a semilocal warm-up (190 atoms): 63 s on 16 vCPUs (Intel Xeon)."]}